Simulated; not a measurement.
{"formula": "LaTiO3", "space_group": "Pm-3m", "property": "vacancy", "of": {"defect": "O vacancy", "charge": 0}, "method": {"name": "r²SCAN+U (U = 1.4 eV on Ti) supercell, relaxed in a fixed cell", "program": "dft"}, "notes": ["The remaining notes are on the crystal's structure and ground state.", "A real form can lie above another if it is made at high pressure or temperature. DFT can also misrank two forms, as r²SCAN puts rutile above anatase, and hcp Co above bcc.", "r²SCAN+U can choose the wrong magnetic order, or give one to a crystal that really has none.", "A U can give moments to a compound with one d electron that really has none, as it does the metal SrVO₃, and VO₂, whose ions really pair."], "caution": "The crystal's structure or ground state is in some doubt; see the notes after the results.", "structure": {"cell": {"a": 3.946}, "sites": [["La", "1a", 0, 0, 0], ["Ti", "1b", 0.5, 0.5, 0.5], ["O", "3c", 0, 0.5, 0.5]], "relaxed_in": "r²SCAN+U (U = 1.4 eV on Ti)", "starting_structure": "a calculated one from the Materials Project"}, "values": {"formation_energy_with_its_atom_put_in_its_element_eV": null, "element_as": null, "change_of_net_moment_muB": null}, "ground_state": {"method": "r²SCAN+U", "program": "dft", "energy_above_hull_meV_per_atom": 107, "magnetic_order": "ferromagnetic", "kind_of_order_is_decided_in_this_method": false}, "notes_on_the_results": {"notes": ["Its energy isn't settled. The crystal itself has a lower form, into which the defect lets it relax. With the atom put back, the supercell of 60 atoms relaxes to 23 meV per atom under the crystal, or 1.37 eV in all. There O has moved furthest, by 0.74 Å, and to within 0.1 Å the space group is P-1. In a supercell of 60 atoms that repeats every 9.7 Å, the calculation gave 5.58 eV for the vacancy, against O₂'s fitted energy. The vacancy is set against the supercell relaxed without it, which lies 1.37 eV under the undistorted crystal. The cell's net moment changed by +1.18 μB. A lone vacancy's energy in this crystal may be very different, so nothing here counts as a value. A learned potential (PET-OMat) finds the crystal itself ready to distort, as DFT does, so DFT started from the undistorted crystal. Other minima weren't looked for, and one may be lower.", "The remaining notes are on the crystal's structure and ground state.", "The crystal lies 107 meV per atom above another structure of this formula, a measured one (COD 1532652) in space group Pnma.", "The magnetic order is undecided, since the lowest states are too close to rank with confidence.", "The crystal comes out as a metal with its U, which suits insulators: a U favours moments, and an order of charges or orbitals that would open a gap can be missed."]}, "run_times": {"this_property": ["The learned potential PET-OMat, relaxations of a supercell with a vacancy (59 atoms, 1 defect position): 30 s on 16 vCPUs (AMD EPYC).", "r²SCAN+U relaxation in a fixed cell, 2 runs (3×3×3 k-mesh, spin-polarised): 11 min (60 atoms, 18 steps) and 17 min (59 atoms, 25 steps) on 16 vCPUs (AMD EPYC).", "r²SCAN+U single point, 2 runs (5 atoms, spin-polarised): 14 s (324 k-points) and 66 s (2,592 k-points) on 4 vCPUs (AMD EPYC).", "r²SCAN+U single point, 2 runs (6×6×6 k-mesh, spin-polarised): 7.1 min (60 atoms) and 18 min (59 atoms) on 32 vCPUs (AMD EPYC).", "Together these used 21 vCPU-hours.", "Its runs, timed or not, include those on the perfect crystal, but not any shared ones behind its element's energy."]}}